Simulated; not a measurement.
{"formula": "SrS3", "space_group": "P-42_1m", "property": "point defect", "of": {"defect": "Cl on S's site", "site": ["S", "4e", 0.1846, 0.6846, 0.4734]}, "method": {"name": "r²SCAN supercell at one k-point, searched from several starting structures in PBEsol, corrected for its size, and set against HSE06's band edges", "program": "VASP 6.6.1, with our DFT code for the band edges and the permittivity, and pydefect 0.10.1 for the correction", "known_error": "Twenty donors' levels were 0.15 eV from measured ones on average, but the seven deeper than 0.1 eV were 0.4 off and the worst 1.4, and localised holes were up to 0.8 eV too deep; formation energies were 0.5 eV off for Schottky and Frenkel pairs, nearly all in halides, and a like calculation of neutral oxygen vacancies was 0.8 eV off."}, "notes": ["Charges from +1 to −1 were calculated, in a supercell of 48 atoms whose images lie 9.5 Å apart. There, at one mean-value k-point, away from Γ, VASP relaxed eleven defect structures with PBEsol, and then, with r²SCAN, the best at each charge that the defect held. A relaxation stops, often at its first step in the second functional, once it is predicted to gain under 4 meV more in the first or 8 meV in the second, and that gain is counted. One that runs out of steps may have up to 50 meV left. The size correction (after Kumagai and Oba) uses a static permittivity of 11.3 to 14.2 by axis. Of two sites it is on the one that is lowest at a charge of +1, by 0.98 eV in PBEsol. Its other charges were started only there, and on another site its levels may differ.", "The remaining notes are on the crystal's structure and ground state.", "The gap in r²SCAN is typically 20 to 30% too narrow, by our tests."], "caution": "Some of these results are doubtful; see the notes after them.", "structure": {"cell": {"a": 6.752, "c": 3.961}, "sites": [["Sr", "2a", 0, 0, 0], ["S", "2c", 0, 0.5, 0.1936], ["S", "4e", 0.1846, 0.6846, 0.4734]], "relaxed_in": "r²SCAN", "starting_structure": "a calculated one from the Materials Cloud three-dimensional crystals database, as copied in the data set Massive Atomic Diversity"}, "values": {"host_band_gap_eV": 2.59, "stable_charges": [1, 0, -1], "transition_levels": [{"charges": "+1/0", "above_valence_band_eV": null, "below_conduction_band_eV": null}, {"charges": "0/-1", "above_valence_band_eV": 1.32, "below_conduction_band_eV": 1.27, "kind": "hole localised at the defect"}], "formation_energy_with_fermi_level_at_valence_band_top_eV": {"+1": 0.57, "0": 1.17, "-1": 2.48}, "formation_energy_with_fermi_level_in_mid_gap_eV": 1.17, "growth_for_these_energies": {"favours_the_defect": "most", "chemical_potentials_from_elements_at_0_K_eV": {"Cl": -1.82, "S": 0.0}, "in_equilibrium_with": ["the phases into which the crystal would decompose, in its place", "elemental S", "solid SrS from the Materials Project", "solid SrCl₂ from the Materials Project"]}, "unpaired_electrons": {"+1": 0, "0": 1, "-1": 0}, "capture_of_a_carrier": {"charge_before": 0, "captures": "electron", "zero_phonon_line_eV": 1.27, "relaxation_energy_eV": 0.56, "mean_phonon_energy_meV": 30, "huang_rhys_factor": 18.5, "classical_barrier_to_nonradiative_capture_eV": 0.23, "emission_peak_if_radiative_eV": 0.71, "emission_width_at_300_K_eV": 0.42}}, "ground_state": {"method": "r²SCAN", "program": "our DFT code", "energy_above_hull_meV_per_atom": 40, "magnetic_order": "none"}, "notes_on_the_results": {"notes": ["Aligned by the mean electrostatic potential, HSE06's valence-band top lies 0.45 eV below r²SCAN's, and its conduction-band bottom 0.25 eV above r²SCAN's, whose gap is 1.89 eV with the supercell's settings. Unless it is said below, a deep level stays put while those edges move, so its depth changes by that edge's shift.", "The level (+1/0) isn't settled, since if the localised hole comes out too deep, it comes out too near the valence band. The crossing (+1/−1) doesn't depend on that, and lies 0.96 eV above the valence-band top. At the level (0/−1) the hole is localised on a bonded pair of S that were 2.09 Å apart. Its energy is taken from the orbital that it empties, in the distorted cell with that orbital filled, since r²SCAN would spread it out, and moves with the valence-band top from r²SCAN to HSE06.", "At a charge of +1, it has 5 S at 2.84 to 3.45 Å and 4 Sr at 3.08 to 3.22 Å, where S had 5 S at 2.08 to 3.50 Å and 4 Sr at 3.10 to 3.23 Å, and one S atom has moved 0.8 Å away from the defect's site. At a charge of −1, it has 4 Sr at 2.96 to 3.12 Å and 7 S at 3.09 to 3.61 Å, where S had 7 S at 2.08 to 3.50 Å and 2 Sr at 3.10 Å, and lies 0.5 Å off the site. At a charge of 0 the defect has the localised hole. It is shared by two S that were already bonded, and hold 47% and 22% of its orbital. Their bond shortens from 2.09 to 2.01 Å. The first S's 4 bonds to Sr, of 3.01 to 3.45 Å, lengthen by between 0.07 and 0.27 Å.", "These energies put the crystal 40 meV per atom above its competing phases of other formulas, so it is taken as level with them, which narrows the chemical potentials' range or fixes them.", "At a charge of 0 the defect can capture an electron from the conduction-band bottom, which frees 1.27 eV. The atoms then move, by 4.3 amu^½ Å in mass-weighted distance, and give 0.56 eV to phonons, so the emission peaks at 0.71 eV. Of that relaxation, 0.20 eV is the correction for the cell's size, mostly for the ions' polarisation beyond it. The motion and its forces are only those within the cell. By the forces that set off that motion, the phonons' mean energy is 30 meV, and so the Huang–Rhys factor is 18. That makes the band 0.30 eV wide at half its height in the cold, and 0.42 eV at 300 K. The two states' parabolas cross 0.23 eV up, which is the classical barrier to capture without light. Any error in HSE06's gap passes into these energies. Stiff modes rule the phonons' mean energy, so the Huang–Rhys factor is a lower bound. The electron is taken from its band's edge, though by this method it first traps itself in this crystal, by 0.47 eV, which would lower the zero-phonon line by as much. In our tests in GaN, this method's emission peaks were 0.15 to 0.9 eV too low.", "By this method a hole also traps itself in the perfect crystal, by perhaps 0.19 eV, so no more than the rest of its depth binds it to the defect.", "These numbers aren't settled, and are only for information. Counted from the valence-band top, the runs put the level (+1/0) at 0.60 eV.", "Cl₂ is taken as no richer than at 1000 K and 1 bar, and all else is at 0 K. With the Fermi level less than 0.10 eV below the conduction-band bottom its energy is below zero, so it would form until it had pushed the Fermi level back.", "Only the nearest neighbours are listed, so longer bonds may be left out. HSE06 often makes so wide a gap too narrow, by a few tenths of an eV or, in the widest, by over 2 eV, so levels may lie further from one edge or both than is given, and one just inside the true gap may be missed. The edges' error also passes into the formation energies of charged states, and of those with a shallow or localised carrier.", "The remaining notes are on the crystal's structure and ground state.", "Another structure of this formula, one from the Materials Project in space group Aea2, lies 7 meV per atom below the crystal."]}, "run_times": {"this_property": ["Our DFT code, r²SCAN single point (8 atoms, 48 k-points): 5 s on 4 vCPUs (AMD EPYC).", "Our DFT code, HSE06 single point with band energies (8 atoms, 54 k-points, bands at 3 k-points): 29 s on 16 vCPUs (AMD EPYC).", "Our DFT code, r²SCAN single point with band energies (8 atoms, 108 k-points, bands at 4 k-points): 8 s on 4 vCPUs (AMD EPYC).", "Our DFT code, r²SCAN DFPT Γ-point phonons, permittivity and Born charges with their ground state (8 atoms, 80 k-points, further k-points of its own for the field's response): 18 s on 16 vCPUs (AMD EPYC).", "pydefect, finite-size charge corrections, 23 runs: 2 to 4 s each on 4 vCPUs, summing to 54 s.", "Its runs, timed or not, include those on the perfect crystal, and any on an element, but not those behind its hull of competing phases."]}}